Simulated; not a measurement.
{"formula": "CaMgGe2O6", "space_group": "C2/c", "property": "dielectric response", "method": {"name": "r²SCAN perturbation theory, at 0 K", "program": "dft", "known_error": "In our tests against measurements, in r²SCAN, electronic permittivities of main-group and closed-shell compounds were typically 4% too high (65 crystals), and static ones under 20 were 4% off (85, mostly measured at room temperature)."}, "notes": ["The indices and the reflectance, at normal incidence, hold well below the gap and above the vibrations, and the polarisability is by Clausius and Mossotti's relation. A single permittivity is a mean over directions, and the single index and the reflectance follow from the mean electronic permittivity. The principal indices are listed lowest first, and the birefringence is their spread.", "Tensors have x along a and y in the plane of a and b, and a Born tensor is that of the atom at its site's listed position, with a row for each direction of the field. An element's sites are numbered in the structure's order.", "The listed frequencies are harmonic, at Γ and transverse, with each degenerate set given once. Stability away from Γ wasn't calculated.", "The remaining notes are on the crystal's structure and ground state.", "The gap in r²SCAN is typically 20 to 30% too narrow, by our tests."], "structure": {"cell": {"a": 10.124, "b": 8.95, "c": 5.432, "beta": 105.28}, "sites": [["Ca", "4e", 0, 0.1949, 0.25], ["Mg", "4e", 0, 0.5886, 0.25], ["Ge", "8f", 0.2156, 0.0991, 0.7727], ["O", "8f", 0.1081, 0.4089, 0.1333], ["O", "8f", 0.1355, 0.2633, 0.6591], ["O", "8f", 0.1411, 0.0286, 0.0144]], "relaxed_in": "r²SCAN", "starting_structure": "a calculated one from the Materials Cloud three-dimensional crystals database, as copied in the data set Massive Atomic Diversity"}, "values": {"static_permittivity": 8.95, "electronic_permittivity": 3.2, "ionic_permittivity": 5.75, "refractive_index": 1.79, "principal_refractive_indices": [1.773, 1.777, 1.812], "birefringence": 0.039, "reflectance_below_the_gap": 0.08, "electronic_polarisability_Å3_per_formula_unit": 12.0, "static_permittivity_tensor": [[9.29, 0, -0.24], [0, 8.43, 0], [-0.24, 0, 9.12]], "electronic_permittivity_tensor": [[3.17, 0, 0.06], [0, 3.16, 0], [0.06, 0, 3.25]], "born_charges_e": [{"site": "Ca", "mean": 2.45, "tensor": [[2.5, 0, 0.14], [0, 2.33, 0], [0.14, 0, 2.52]]}, {"site": "Mg", "mean": 2.23, "tensor": [[2.34, 0, 0.1], [0, 2.27, 0], [0.12, 0, 2.09]]}, {"site": "Ge", "mean": 3.22, "tensor": [[2.95, -0.18, -0.09], [0.28, 3.16, -0.04], [-0.1, 0.05, 3.54]]}, {"site": "O1", "mean": -1.83, "tensor": [[-2.17, 0.02, -0.18], [-0.14, -1.69, -0.04], [-0.21, 0.03, -1.63]]}, {"site": "O2", "mean": -1.79, "tensor": [[-1.62, 0.3, -0.16], [0.3, -1.95, 0.15], [-0.16, -0.01, -1.79]]}, {"site": "O3", "mean": -1.94, "tensor": [[-1.58, -0.16, 0.32], [-0.13, -1.82, 0.56], [0.34, 0.64, -2.42]]}], "infrared_active_frequencies_cm-1": [141, 154, 178, 196, 213, 244, 249, 261, 268, 275, 317, 320, 340, 359, 373, 397, 403, 407, 445, 490, 507, 715, 763, 779, 825, 841, 854], "permittivity_that_each_adds": [0.43, 0.16, 0.04, 0.45, 0.5, 0.02, 0.37, 0.0, 0.34, 0.13, 0.0, 0.11, 0.71, 0.47, 0.61, 0.36, 0.14, 0.22, 0.0, 0.01, 0.09, 0.21, 0.09, 0.2, 0.06, 0.02, 0.01], "other_optical_frequencies_cm-1": [95, 102, 151, 151, 166, 180, 190, 197, 252, 256, 273, 295, 298, 308, 320, 341, 343, 396, 408, 430, 430, 457, 516, 548, 718, 761, 816, 822, 845, 851], "highest_polar_longitudinal_frequency_cm-1": 886}, "ground_state": {"method": "r²SCAN", "program": "dft", "energy_above_hull_meV_per_atom": 0, "magnetic_order": "none"}, "notes_on_the_results": {"notes": ["Of the 5.75 that the ions add to the mean permittivity, 0.71 comes from the vibration at 340 cm⁻¹ (kinetic energy 63% O and 30% Mg), 0.61 from that at 373 cm⁻¹ (76% O and 16% Ge) and 0.50 from that at 213 cm⁻¹ (61% O and 36% Ge). The lowest vibration that adds 0.1 or more is at 141 cm⁻¹ (53% O, 20% Ca, 15% Ge and 11% Mg), and adds 0.43. The polar vibrations' mean frequency, weighted by what each adds and taken over inverse squares, is 258 cm⁻¹.", "The lowest optical vibration's kinetic energy is 63% Ge and 37% O, and the highest one's 88% O and 11% Ge.", "The structure's symmetry forbids piezoelectricity."]}, "run_times": {"this_property": ["r²SCAN DFPT Γ-point phonons, permittivity and Born charges with their ground state (20 atoms, 48 k-points, further k-points of its own for the field's response): 53 s on 16 vCPUs (Intel Xeon)."]}}